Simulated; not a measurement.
{"formula": "MgIr3B", "space_group": "R-3m", "property": "orbital make-up of the electronic states", "method": {"name": "r²SCAN, with Löwdin's projections of the states", "program": "our DFT code", "known_error": "In our tests on 61 crystals, our DFT code and VASP agreed within 0.05 eV on a centre and 1 point on a share nine times in ten, but another choice of orbitals often changes a share by 10 to 60% of itself, and typically moves a centre by 0.1 eV, or by 0.3 for an early metal's d and 0.7 for a metal's p."}, "notes": ["Our DFT code projects the states on free atoms' orbitals, made orthogonal by Löwdin's method, and our own script averages over energy, so counts and shares are approximate.", "A shell's centre is the mean energy of the middle 80% of its filled states, over all its element's atoms, and its marks are the means around their 10% and 90% points. Its count includes its share of the bonds, so a formally empty shell has one too.", "Energies are from the Fermi level, and states are counted down to −12 eV, or −17 for B 2p. A shell may have gaps between its marks, so its centre is a mean and needn't be a level. Weight in a distant band can pull a mark far out, and the centre too.", "Densities of states are of both spins, and are converged to about 5%, except beside narrow peaks and in dips. Those at the Fermi level are averaged over about 0.1 eV, so beside a steep edge they take in its tail.", "The rest of the states lies in shells that aren't named, such as most elements' outer s, or in no orbital, as between the atoms. Most metals' empty p shells aren't projected on, so their neighbours' counts and shares take in part of that weight.", "These states are calculated without spin–orbit coupling, which would split Ir 5d."], "values": {"filled_shells": {"Ir 5d": {"electrons_per_atom": 8.0, "centre_eV": -3.18, "lower_mark_eV": -6.0, "upper_mark_eV": -0.7}, "B 2p": {"electrons_per_atom": 2.6, "centre_eV": -5.18, "lower_mark_eV": -7.4, "upper_mark_eV": -1.8}}, "states_at_the_fermi_level_per_eV_per_atom": 0.58, "mean_states_per_eV_per_atom_in_ranges_from_the_fermi_level": {"−1.5 to 0 eV": 0.81, "−0.3 to 0 eV": 0.77, "0 to 0.3 eV": 0.42, "0 to 1.5 eV": 0.39}, "shares_at_the_fermi_level_percent": {"Ir 5d": 86, "B 2p": 3, "the rest": 12}, "states_at_the_fermi_level_per_eV_per_atom_of_its_element": {"Ir 5d": 0.83, "B 2p": 0.073}}, "structure": {"cell": {"a": 5.558, "c": 15.454}, "sites": [["Mg", "6c", 0, 0, 0.1017], ["Ir", "18h", 0.1626, 0.8374, 0.4238], ["B", "6c", 0, 0, 0.3293]], "relaxed_in": "r²SCAN", "starting_structure": "a calculated one from the Alexandria database"}, "ground_state": {"method": "r²SCAN", "program": "our DFT code", "energy_above_hull_meV_per_atom": 62, "magnetic_order": "none"}, "notes_on_the_results": {"notes": ["Within 1.5 eV of the Fermi level the density of states, per eV and atom and averaged over about 0.1 eV, is highest (1.12) at −0.85 eV. Within 1.5 eV of the Fermi level it is lowest (0.19) at the upper end of that range."]}, "run_times": {"this_property": ["Our DFT code, r²SCAN single point with density of states (10 atoms, 8×8×8 k-mesh, 14×14×14 k-mesh for the density of states): 14 s on 16 vCPUs (AMD EPYC)."]}}